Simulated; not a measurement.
{"formula": "Dy4Ni2InGe4", "space_group": "C2/m", "property": "orbital make-up of the electronic states", "method": {"name": "r²SCAN, with Löwdin's projections of the states", "program": "our DFT code", "known_error": "In our tests on 61 crystals, our DFT code and VASP agreed within 0.05 eV on a centre and 1 point on a share nine times in ten, but another choice of orbitals often changes a share by 10 to 60% of itself, and typically moves a centre by 0.1 eV, or by 0.3 for an early metal's d and 0.7 for a metal's p."}, "notes": ["Our DFT code projects the states on free atoms' orbitals, made orthogonal by Löwdin's method, and our own script averages over energy, so counts and shares are approximate.", "A shell's centre is the mean energy of the middle 80% of its filled states, over all its element's atoms, and its marks are the means around their 10% and 90% points. Its count includes its share of the bonds, so a formally empty shell has one too.", "Energies are from the Fermi level, and states are counted down to −12 eV, or −17 for Dy 5d, In 5s, In 5p, Ge 4s and Ge 4p. A shell may have gaps between its marks, so its centre is a mean and needn't be a level. Weight in a distant band can pull a mark far out, and the centre too.", "Densities of states are of both spins, and are converged to about 5%, except beside narrow peaks and in dips. Those at the Fermi level are averaged over about 0.1 eV, so beside a steep edge they take in its tail.", "The rest of the states lies in shells that aren't named, such as most elements' outer s, or in no orbital, as between the atoms. Most metals' empty p shells aren't projected on, so their neighbours' counts and shares take in part of that weight.", "The d shell of Dy is wide enough to take in part of the neighbours' states, so its weight in the filled states and at the Fermi level can be too high.", "These states are calculated without spin–orbit coupling, which would split In 5p.", "The remaining notes are on the crystal's structure and ground state.", "Dy is calculated as trivalent, with its 4f electrons held in the core, so their moment and levels are left out. Its PAW file is pslibrary's, regenerated with an added f projector that was set by agreement with VASP."], "values": {"filled_shells": {"Dy 5d": {"electrons_per_atom": 2.2, "centre_eV": -2.55, "lower_mark_eV": -7.6, "upper_mark_eV": -0.4}, "Ni 3d": {"electrons_per_atom": 8.9, "centre_eV": -1.96, "lower_mark_eV": -3.2, "upper_mark_eV": -0.8}, "In 5s": {"electrons_per_atom": 1.1, "centre_eV": -6.03, "lower_mark_eV": -9.1, "upper_mark_eV": -2.7}, "In 5p": {"electrons_per_atom": 2.1, "centre_eV": -2.94, "lower_mark_eV": -8.3, "upper_mark_eV": -0.8}, "Ge 4s": {"electrons_per_atom": 1.3, "centre_eV": -8.97, "lower_mark_eV": -10.6, "upper_mark_eV": -5.2}, "Ge 4p": {"electrons_per_atom": 3.0, "centre_eV": -2.94, "lower_mark_eV": -5.5, "upper_mark_eV": -0.8}}, "states_at_the_fermi_level_per_eV_per_atom": 0.29, "mean_states_per_eV_per_atom_in_ranges_from_the_fermi_level": {"−1.5 to 0 eV": 0.7, "−0.3 to 0 eV": 0.43, "0 to 0.3 eV": 0.26, "0 to 1.5 eV": 0.4}, "shares_at_the_fermi_level_percent": {"Dy 5d": 44, "Ni 3d": 24, "Ge 4p": 21, "In 5p": 5, "Ge 4s": 2, "the rest": 4}, "states_at_the_fermi_level_per_eV_per_atom_of_its_element": {"Dy 5d": 0.35, "Ni 3d": 0.39, "In 5s": 0.013, "In 5p": 0.16, "Ge 4s": 0.012, "Ge 4p": 0.16}}, "structure": {"cell": {"a": 15.429, "b": 4.217, "c": 7.008, "beta": 108.72}, "sites": [["Dy", "4i", 0.3445, 0, 0.0616], ["Dy", "4i", 0.4069, 0, 0.6077], ["Ni", "4i", 0.2155, 0, 0.6495], ["In", "2a", 0, 0, 0], ["Ge", "4i", 0.0645, 0, 0.6624], ["Ge", "4i", 0.2057, 0, 0.2773]], "relaxed_in": "r²SCAN", "starting_structure": "a measured one from the Crystallography Open Database"}, "ground_state": {"method": "r²SCAN", "program": "our DFT code", "energy_above_hull_meV_per_atom": 0, "magnetic_order_without_4f_moments": "none"}, "notes_on_the_results": {"notes": ["Within 1.5 eV of the Fermi level the density of states, per eV and atom and averaged over about 0.1 eV, is highest (1.08) at −1.30 eV. Within 1.5 eV of the Fermi level it is lowest (0.24) at +0.30 eV."]}, "run_times": {"this_property": ["Our DFT code, r²SCAN single point with density of states (11 atoms, 486 k-points, 2,560-point k-mesh for the density of states): 76 s on 16 vCPUs (AMD EPYC)."]}}